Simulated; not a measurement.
{"formula": "BaRh5Si3", "space_group": "Cmcm", "property": "orbital make-up of the electronic states", "method": {"name": "r²SCAN, with Löwdin's projections of the states", "program": "our DFT code", "known_error": "In our tests on 61 crystals, our DFT code and VASP agreed within 0.05 eV on a centre and 1 point on a share nine times in ten, but another choice of orbitals often changes a share by 10 to 60% of itself, and typically moves a centre by 0.1 eV, or by 0.3 for an early metal's d and 0.7 for a metal's p."}, "notes": ["Our DFT code projects the states on free atoms' orbitals, made orthogonal by Löwdin's method, and our own script averages over energy, so counts and shares are approximate.", "A shell's centre is the mean energy of the middle 80% of its filled states, over all its element's atoms, and its marks are the means around their 10% and 90% points. Its count includes its share of the bonds, so a formally empty shell has one too.", "Energies are from the Fermi level, and states are counted down to −12 eV, or −17 for Ba 5p and Si 3p. A shell may have gaps between its marks, so its centre is a mean and needn't be a level. Weight in a distant band can pull a mark far out, and the centre too.", "Densities of states are of both spins, and are converged to about 5%, except beside narrow peaks and in dips. Those at the Fermi level are averaged over about 0.1 eV, so beside a steep edge they take in its tail.", "The rest of the states lies in shells that aren't named, such as most elements' outer s, or in no orbital, as between the atoms. Most metals' empty p shells aren't projected on, so their neighbours' counts and shares take in part of that weight.", "The empty d shell of Ba is projected on for the shares, and not for the counts.", "The d shell of Ba is wide enough to take in part of the neighbours' states, so its weight at the Fermi level can be too high.", "These states are calculated without spin–orbit coupling, which would split Ba 5p."], "structure": {"cell": {"a": 3.923, "b": 12.564, "c": 12.382}, "sites": [["Ba", "4c", 0, 0.1715, 0.25], ["Rh", "4a", 0, 0, 0], ["Rh", "8f", 0, 0.1984, 0.5659], ["Rh", "8f", 0, 0.4504, 0.1439], ["Si", "4c", 0, 0.9004, 0.25], ["Si", "8f", 0, 0.3811, 0.5315]], "relaxed_in": "r²SCAN", "starting_structure": "a calculated one from the Alexandria database"}, "values": {"filled_shells": {"Ba 5p": {"electrons_per_atom": 6.0, "centre_eV": -12.89, "lower_mark_eV": -13.2, "upper_mark_eV": -11.5}, "Rh 4d": {"electrons_per_atom": 8.4, "centre_eV": -2.66, "lower_mark_eV": -5.1, "upper_mark_eV": -0.8}, "Si 3p": {"electrons_per_atom": 2.7, "centre_eV": -3.68, "lower_mark_eV": -6.0, "upper_mark_eV": -0.8}}, "states_at_the_fermi_level_per_eV_per_atom": 0.81, "mean_states_per_eV_per_atom_in_ranges_from_the_fermi_level": {"−1.5 to 0 eV": 1.05, "−0.3 to 0 eV": 0.8, "0 to 0.3 eV": 0.6, "0 to 1.5 eV": 0.42}, "shares_at_the_fermi_level_percent": {"Rh 4d": 67, "Si 3p": 16, "Ba 5d": 7, "the rest": 9}, "states_at_the_fermi_level_per_eV_per_atom_of_its_element": {"Ba 5d": 0.51, "Rh 4d": 0.99, "Si 3p": 0.4}}, "ground_state": {"method": "r²SCAN", "program": "our DFT code", "energy_above_hull_meV_per_atom": 94, "magnetic_order": "none"}, "notes_on_the_results": {"notes": ["Within 1.5 eV of the Fermi level the density of states, per eV and atom and averaged over about 0.1 eV, is highest (1.50) at −1.00 eV. Within 1.5 eV of the Fermi level it is lowest (0.31) at the upper end of that range."]}, "run_times": {"this_property": ["Our DFT code, r²SCAN single point with density of states, 2 runs (18 atoms, 300 k-points, 1,944-point k-mesh for the density of states): 2.3 to 4.1 min each on 16 vCPUs (Intel Xeon).", "Of these, the runs added for the analysis of the shells (methods run: r²SCAN) used 37 vCPU-minutes.", "Of these, the runs added for the analysis of the Fermi level (methods run: r²SCAN) used 66 vCPU-minutes.", "A calculation may also rest on runs that weren't added for it."]}}